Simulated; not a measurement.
{"formula": "Co2Sn3", "space_group": "P6_3/mmc", "property": "plasma frequency and Fermi velocity", "method": {"name": "r²SCAN", "program": "The DFT code and BoltzTraP2 26.3.1", "known_error": "In our tests on 28 metals, its plasma frequencies missed the measured ones by 13% in the median and were mostly too high, most of all in the magnets Fe and FeSn, at 1.7 and 2.6 times the measured."}, "notes": ["BoltzTraP2 interpolated the bands from 260 irreducible k-points. The sums over the Fermi surface are at 300 K, without spin–orbit coupling. The plasma frequency is Drude's, unscreened. All electrons are taken to have one mean free path λ, which isn't calculated. Correlations that make electrons heavier are left out.", "These are the figures of the magnetic order that is given, and can change much with that order.", "The remaining notes are on the crystal's structure and ground state.", "r²SCAN puts the magnetic metals Cr, Fe and Co too low in energy beside many of their compounds, so one that has been made can seem unstable, most of all where that element is among its competing phases. r²SCAN puts grey tin, the reference for Sn, about 0.1 eV per atom too far below white tin, the metal (against the real difference in Mehl et al., arXiv:2010.07168). So a metal's formation energy can be about 0.1 eV too high for each Sn atom, as our fit to measured intermetallics also finds, with a wide scatter. That changes its energy above the hull only where elemental Sn is a competing phase.", "r²SCAN can give a metal moments that are too large, or that the real one lacks, and can choose the wrong order."], "values": {"plasma_frequency_eV": 3.96, "rms_fermi_velocity_1e5_m_per_s": 5.98, "resistivity_times_mean_free_path_1e-16_ohm_m2": 19.2, "lowest_plasma_frequency_eV": 1.33, "highest_plasma_frequency_eV": 4.75, "resistivity_times_mean_free_path_along_best_axis_1e-16_ohm_m2": 13.3, "resistivity_times_mean_free_path_along_worst_axis_1e-16_ohm_m2": 172}, "structure": {"cell": {"a": 4.19, "c": 12.395}, "sites": [["Co", "4f", "1/3", "2/3", 0.1556], ["Sn", "2b", 0, 0, 0.25], ["Sn", "4f", "1/3", "2/3", 0.5701]], "relaxed_in": "r²SCAN", "starting_structure": "a calculated one from the Alexandria database"}, "ground_state": {"method": "r²SCAN", "program": "dft", "energy_above_hull_meV_per_atom": 89, "magnetic_order": "antiferromagnetic"}, "notes_on_the_results": {"notes": ["The plasma frequency is 4.75 eV in the ab plane and 1.33 along c, with a root mean square of 3.96. On their own k-mesh, these sums have 0.32 states per eV and atom at the Fermi level.", "The resistivity times λ is 13.3 × 10⁻¹⁶ Ω m² in the ab plane and 172 along c, with a harmonic mean of 19.2."]}, "run_times": {"this_property": ["r²SCAN single point with band energies, 5 runs (10 atoms, 576 k-points, spin-polarised): from 21 s (bands at 48 k-points) to 66 s (bands at 320 k-points) on 16 vCPUs (AMD EPYC), summing to 3.7 min.", "BoltzTraP2, band interpolation and Boltzmann transport, 3 runs (10 atoms, 16 bands): from 9 s (48 irreducible k-points) to 10 s (260 irreducible k-points) on 4 vCPUs (AMD EPYC), summing to 28 s.", "Together these used 61 vCPU-minutes."]}}